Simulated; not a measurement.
{"formula": "Ba2MgPd4Sb3", "space_group": "P-4m2", "property": "Mössbauer parameters", "of": {"nucleus": "121Sb"}, "method": {"name": "r²SCAN", "program": "dft", "known_error": "In our tests its isomer shifts missed 16 measured ones by 0.5 mm/s on average, and its quadrupole couplings missed 83 measured ones of various elements, three of them Sb's, by 10% in the median."}, "notes": ["The parameters are for atoms at rest. Velocities are for the γ ray of 37.13 keV. The coupling is eQVzz, for the ground level's tabulated quadrupole moment Q of −543 mb (Stone, IAEA, INDC(NDS)-0833, 2021). A site's number counts its element's sites in the structure's order.", "The isomer shift is against InSb, from the density at the nucleus by a straight line that is fitted to the measured shifts of 16 sites. In our tests that line put InSb itself at +0.47 mm/s, and not at zero. How well it ranks similar crystals hasn't been tested.", "Spin–orbit coupling is left out, which can move the gradients at and beside Sb. In our tests it moved some heavy elements' by next to nothing, and Bi's in Bi₂Se₃ by over half.", "Where the asymmetry is near 1, the signs and Vzz's axis say little."], "values": {"sites": {"Sb1": {"isomer_shift_mm_per_s": 1.51, "quadrupole_coupling_mm_per_s": 3.47, "Vzz_1e21_V_per_m2": -7.92, "asymmetry": 0, "Vzz_axis": "along c"}, "Sb2": {"isomer_shift_mm_per_s": 1.04, "quadrupole_coupling_mm_per_s": -2.0, "Vzz_1e21_V_per_m2": 4.57, "asymmetry": 0.93, "Vzz_axis": "along c (towards a neighbouring Pd)"}}, "mean_isomer_shift_mm_per_s": 1.2}, "structure": {"cell": {"a": 4.705, "c": 10.85}, "sites": [["Ba", "2g", 0, 0.5, 0.2576], ["Mg", "1a", 0, 0, 0], ["Pd", "1c", 0.5, 0.5, 0.5], ["Pd", "1d", 0, 0, 0.5], ["Pd", "2g", 0, 0.5, 0.8758], ["Sb", "1b", 0.5, 0.5, 0], ["Sb", "2g", 0, 0.5, 0.6248]], "relaxed_in": "r²SCAN", "starting_structure": "a calculated one from the Alexandria database"}, "ground_state": {"method": "r²SCAN", "program": "dft", "energy_above_hull_meV_per_atom": 19, "magnetic_order": "none"}, "notes_on_the_results": {"notes": ["By Löwdin's projections, Sb1's valence shell holds 1.56 s and 3.82 p electrons, of which the p orbital along the axis of Vzz holds 1.25 electrons, and the two across it 1.28 each on average; Sb2's valence shell holds 1.53 s and 3.53 p electrons, of which the p orbital along the axis of Vzz holds 1.15 electrons, and the two across it 1.19 each on average. These counts move charge from anions to cations, so they compare only between sites with like neighbours, and to about 0.03 electron. In our tests an imbalance of under 0.2 electron followed the gradient poorly. In a few test crystals an s electron was worth about −19 mm/s of shift, and a p electron +1."]}, "run_times": {"this_property": ["r²SCAN single point with electric field gradients (10 atoms, 1,620 k-points): 33 s on 16 vCPUs (AMD EPYC).", "r²SCAN single point with electric field gradients (10 atoms, 768 k-points): 61 s on 4 vCPUs (AMD EPYC).", "r²SCAN single point (10 atoms, 384 k-points): 47 s on 4 vCPUs (AMD EPYC).", "Together these used 16 vCPU-minutes."]}}